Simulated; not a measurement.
{"formula": "Nb6MnCu", "space_group": "I4/mmm", "property": "altermagnetism and spin splitting", "method": {"name": "r²SCAN", "program": "dft", "known_error": "Its classing of a given order agreed with a second analysis for all 137 antiferromagnets in our tests, so it is as sure as the calculated order and structure."}, "notes": ["In the calculated order, spins are opposed in all of the Mn–Mn pairs at 4.71 Å and in none at 6.66 Å. The real crystal's pattern can be another.", "The remaining notes are on the crystal's structure and ground state.", "r²SCAN can give a metal moments that are too large, or that the real one lacks, and can choose the wrong order."], "caution": "The crystal's structure or ground state is in some doubt; see the notes after the results.", "values": {"is_altermagnet": false, "largest_spin_moment_within_a_sphere_μB": 3.33}, "structure": {"cell": {"a": 4.71, "c": 12.133}, "sites": [["Nb", "4e", 0, 0, 0.2462], ["Nb", "8g", 0, 0.5, 0.1215], ["Mn", "2a", 0, 0, 0], ["Cu", "2b", 0, 0, 0.5]], "relaxed_in": "r²SCAN", "starting_structure": "a calculated one from the Alexandria database"}, "ground_state": {"method": "r²SCAN", "program": "dft", "energy_above_hull_meV_per_atom": 110, "magnetic_order": "antiferromagnetic"}, "notes_on_the_results": {"notes": ["It isn't an altermagnet, since a translation takes one spin's atoms to the other's, which makes the two spins' bands the same at every k-point. None of the orders that were searched is one.", "The remaining notes are on the crystal's structure and ground state.", "In its magnetic order, a distortion strains the crystal by up to 0.5%, which is averaged out in the structure that is given."]}}